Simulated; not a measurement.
{"formula": "BaSrCu2Se2F2", "space_group": "P4mm", "property": "self-trapping of a carrier as a small polaron", "of": {"carrier": "electron"}, "method": {"name": "r²SCAN supercell at one k-point, searched from several distortions in PBEsol, with the carrier's self-interaction avoided by taking its energy from an orbital of the distorted, neutral cell and its forces from a run with a twentieth of it", "program": "VASP 6.6.1, with our DFT code for the permittivities", "known_error": "In 34 cases in oxides and halides, of which only three were free holes, it agreed with measurement on whether a carrier traps itself."}, "notes": ["A starting distortion around a single atom was calculated for Cu and Ba, and for no other element.", "Only a few of the crystal's bonds and sites were distorted, so a trap elsewhere isn't ruled out.", "The remaining notes are on the crystal's structure and ground state.", "r²SCAN puts Cu's and Ag's filled d levels too high, so such a compound's gap is typically 0.6 to 1.1 eV too narrow, and can close."], "values": {"trapping_energy_eV": 0.0}, "structure": {"cell": {"a": 4.134, "c": 9.022}, "sites": [["Ba", "1a", 0, 0, 0], ["Sr", "1b", 0.5, 0.5, 0.3323], ["Cu", "2c", 0.5, 0, 0.659], ["Se", "1a", 0, 0, 0.501], ["Se", "1b", 0.5, 0.5, 0.8199], ["F", "2c", 0.5, 0, 0.1803]], "relaxed_in": "r²SCAN", "starting_structure": "a calculated one from the Open Quantum Materials Database"}, "ground_state": {"method": "r²SCAN", "program": "our DFT code", "energy_above_hull_meV_per_atom": 6, "magnetic_order": "none"}, "notes_on_the_results": {"notes": ["The supercell has 64 atoms, and its images lie 11.7 Å apart. In that cell, at one mean-value k-point, away from Γ, VASP relaxed three starting distortions with PBEsol, in which none bound the electron, and then the likeliest of them with r²SCAN. In r²SCAN, at that k-point, the undistorted cell's lowest empty orbital is 38% on Ba, 33% on Cu, 19% on Se and 6% on Sr, counting only what lies within spheres about the atoms, which would miss much of it if it is s-like.", "No self-trapped electron was found. From the likeliest starting structure it spread too far to count as localised in both functionals, even when the forces that it exerts on the atoms were artificially increased. So the trapping energy is given as 0. A large polaron, wider than the cell, isn't ruled out."]}, "run_times": {"this_property": ["Our DFT code, r²SCAN single point (8 atoms, 64 k-points): 7 s on 4 vCPUs (Intel Xeon).", "Our DFT code, r²SCAN DFPT Γ-point phonons, permittivity and Born charges with their ground state (8 atoms, 100 k-points, further k-points of its own for the field's response): 36 s on 16 vCPUs (AMD EPYC).", "pydefect, finite-size charge corrections: 2 s on 4 vCPUs (Intel Xeon)."]}}